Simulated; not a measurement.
{"material": "amorphous La₆₁Si₂₀Hf₁₄Ta₅ oxide", "nominal_atomic_percent": {"Hf": 5.15, "La": 22.43, "O": 63.24, "Si": 7.35, "Ta": 1.84}, "how_its_cells_were_made": "The learned potential PET-MAD-S 1.6 cooled 6 melts of about 99 atoms (starting temperature 3600 to 3900 K) at 78 to 86 K/ps, with its pressure corrected to DFT's, to 45% of their starting temperature, and then to 300 K in a few ps. VASP, in r²SCAN+rVV10 without spin, then relaxed each glass's atoms and volume at 0 K. Springs kept the hot anions from pairing. So fast a quench leaves more disorder than a real glass has, and the composition may really crystallise or unmix.", "cell": "Number 6 of 6. One cell's values scatter about the glass's.", "atoms_in_the_cell": {"Hf": 5, "La": 22, "O": 64, "Si": 8, "Ta": 2}, "structure": {"method": "A learned potential's quench, last relaxed in r²SCAN+rVV10 by our DFT code.", "cubic_cell_side_angstrom": 11.476, "positions_angstrom": {"Hf": [[4.3, 2.13, 4.72], [3.83, 3.53, 10.42], [2.84, 8.51, 2.13], [6.52, 8.91, 0.26], [2.09, 2.53, 2.13]], "La": [[7.91, 1.11, 11.38], [6.22, 7.64, 7.02], [9.55, 9.6, 6.52], [6.16, 10.29, 3.19], [9.78, 1.63, 7.82], [9.46, 8.17, 10.08], [3.63, 9.92, 5.7], [0.68, 2.11, 10.53], [4.1, 5.27, 1.97], [1.18, 7.35, 5.12], [4.09, 11.37, 11.39], [6.81, 5.15, 9.56], [0.41, 5.37, 8.34], [0.43, 5.81, 1.54], [8.48, 1.33, 4.41], [7.86, 5.63, 1.68], [9.79, 9.03, 2.63], [4.01, 4.87, 7.18], [0.9, 3.52, 5.38], [0.55, 0.01, 4.14], [3.79, 7.33, 10.41], [4.77, 1.34, 7.96]], "O": [[10.29, 0.31, 5.79], [0.5, 11.07, 10.72], [11.24, 4.35, 10.62], [8.29, 7.48, 5.99], [4.68, 8.41, 1.08], [9.0, 1.74, 1.99], [4.88, 5.14, 11.2], [0.14, 2.35, 1.45], [2.42, 0.97, 1.02], [9.48, 5.76, 9.23], [0.96, 7.88, 2.76], [11.35, 3.35, 7.45], [10.93, 8.89, 0.31], [10.86, 5.58, 5.47], [4.82, 0.47, 5.55], [8.01, 11.33, 7.68], [5.36, 2.04, 0.51], [2.59, 4.45, 9.24], [5.06, 6.5, 8.67], [1.87, 5.35, 6.4], [4.14, 2.9, 2.73], [10.5, 10.03, 8.74], [5.35, 9.37, 10.08], [1.69, 7.34, 9.38], [5.79, 3.39, 5.4], [7.88, 8.71, 8.32], [6.44, 3.85, 2.07], [5.52, 8.55, 4.81], [8.13, 2.78, 6.34], [5.91, 6.5, 3.01], [9.9, 6.29, 0.24], [9.96, 4.28, 2.14], [6.19, 0.54, 9.64], [3.6, 10.01, 3.26], [0.19, 7.86, 7.37], [0.06, 10.73, 1.96], [5.0, 6.17, 5.52], [6.91, 5.06, 7.19], [1.68, 9.88, 8.6], [2.54, 3.69, 0.54], [6.13, 10.88, 0.99], [6.09, 1.38, 3.17], [8.04, 4.92, 4.79], [9.73, 1.62, 10.15], [5.23, 3.41, 8.89], [7.26, 7.14, 11.04], [2.83, 8.09, 7.05], [3.33, 1.59, 9.81], [0.53, 0.79, 8.5], [3.49, 7.19, 3.68], [2.26, 1.68, 4.07], [7.62, 8.75, 1.95], [5.48, 10.08, 7.54], [8.4, 10.55, 4.08], [2.12, 9.59, 0.54], [2.6, 6.69, 0.96], [8.43, 4.17, 11.08], [10.4, 8.22, 4.79], [9.42, 6.71, 3.01], [7.94, 10.06, 10.61], [3.32, 2.72, 6.34], [1.67, 4.42, 3.09], [10.67, 2.32, 3.87], [1.39, 9.85, 5.32]], "Si": [[5.04, 7.09, 4.22], [0.4, 10.79, 9.08], [1.59, 8.31, 8.09], [5.63, 2.48, 2.04], [7.21, 4.07, 5.94], [10.27, 2.72, 2.31], [0.55, 10.06, 0.56], [9.76, 5.02, 10.68]], "Ta": [[6.86, 10.34, 8.84], [9.33, 6.42, 4.86]]}}, "density": {"method": "The volume that VASP's r²SCAN+rVV10 gave after the learned potential's quench.", "known_error": "It was 4% from the measured density (root mean square) in 45 oxide glasses and dense films.", "g_per_cm3": 6.11}, "thermal_conductivity": {"method": "Calculated by the harmonic theory of Allen and Feldman, in r²SCAN+rVV10 without spin, by our plane-wave PAW DFT code. That relaxed the cell's atoms again at its volume, to 0.003 eV/Å, and found its force constants by perturbation theory, at 500 eV and Γ. They were interpolated to 4×4×4 wavevectors, with the long-ranged forces of the Born charges. A mode's diffusivity sums its couplings to the others by the heat flux, and we gave that sum's delta function a Gaussian's standard deviation of 0.95 meV, which is four spacings of the lower half of the modes. The modes have Bose–Einstein statistics, and the structure is frozen at every temperature. Anharmonicity, the long free paths of sound waves, any electrons' heat and a film's interfaces are left out.", "known_error": "It usually reads low, and it failed its check on films. For about 55 bulk oxide glasses at room temperature, it gave a median 0.8 of the measured value, and 0.65 to 1.1 for eight in ten. About a quarter of those were measured as diffusivities, which we multiplied by our own heat capacities. For 19 oxide and nitride films the median was 0.8 too, but that range was 0.5 to 1.6, and it predicted the changes between one laboratory's films no better than assuming none. In–Zn and In–Ga–Zn oxides read 0.45 to 0.75, and no oxide of Hf or Zr could be checked. Other temperatures are nearly unchecked, and the cold values can be much lower still, as Si₃N₄'s was at 100 K.", "at_300_k_w_per_m_k": 0.656, "along_x_y_and_z_at_300_k_w_per_m_k": [0.614, 0.647, 0.708], "by_temperature_w_per_m_k": {"100 K": 0.372, "150 K": 0.489, "200 K": 0.567, "250 K": 0.62, "300 K": 0.656, "400 K": 0.7, "500 K": 0.725, "600 K": 0.739}}, "dielectric_response": {"method": "Perturbation theory in r²SCAN+rVV10 by our DFT code, on a shifted 2×2×2 mesh, with the ions' part from the harmonic modes at Γ. One soft mode can dominate that part in a cell.", "known_error": "These weren't themselves checked against measurements. In 356 oxide cells both constants were a median 2% above those of a method in VASP, whose static constant erred by about 25% against measured oxides. That one was 1.6 to 1.8 times too high for five of nine films with much La or Zr, and only 0.4 to 0.6 of the four highest measured constants, those of Nb₂O₅, SrTa₂O₆, LaLuO₃ and a bismuth borate.", "electronic_dielectric_constant": 3.83, "static_dielectric_constant": 19.9, "mean_born_charges_e": {"Hf": 4.67, "La": 4.12, "O": -2.36, "Si": 3.29, "Ta": 5.32}}, "run_times": ["r²SCAN+rVV10 relaxation, perturbation theory with a field and Allen–Feldman sums in our DFT code (101 atoms): 651 s on 16 vCPUs (AMD EPYC)."]}